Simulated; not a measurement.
{"formula": "CsPtAtO6", "space_group": "P312", "property": "band gap", "method": {"name": "HSE06, without phonons or spin–orbit coupling, but for the values that name the coupling", "program": "dft", "known_error": "We have no test on such crystals, and in our tests on nine compounds of Pd, Pt or Ir without moments, none an oxide, fluoride or chloride, HSE06 missed the measured gap by 0.3 eV on average, either way."}, "notes": ["The change that spin–orbit coupling makes to the gap is from HSE06 made self-consistent with it.", "The remaining notes are on the crystal's structure and ground state.", "Nearly all the compounds of At from which the hull is built are copies of like elements' compounds, so a missing competing phase is likelier than usual.", "Spin–orbit coupling, left out unless a result names it, is strong in At. In our r²SCAN tests it raised four astatides' formation energies by 0.2 eV per At atom, lowered KAtF₄'s by as much, and narrowed the astatides' gaps by up to 0.9 eV."], "values": {"band_gap_eV": 2.12, "gap_type": "indirect", "valence_top_at": "M", "conduction_bottom_at": "Γ", "least_direct_gap_eV": 2.29, "least_direct_gap_at": "M", "band_gap_with_spin_orbit_eV": 1.92, "least_direct_gap_with_spin_orbit_eV": 1.99}, "structure": {"cell": {"a": 5.346, "c": 6.842}, "sites": [["Cs", "1a", 0, 0, 0], ["Pt", "1d", "1/3", "2/3", 0.5], ["At", "1f", "2/3", "1/3", 0.5], ["O", "6l", 0.0095, 0.3726, 0.661]], "relaxed_in": "r²SCAN", "starting_structure": "a guess, made by putting other elements into another crystal's structure, with its cell estimated from like compounds, by learned potentials and a fit to DFT's volumes"}, "ground_state": {"method": "r²SCAN", "program": "dft", "energy_above_hull_meV_per_atom": 73, "band_gap_eV": 1.17, "band_gap_with_spin_orbit_eV": 1.02, "magnetic_order": "none"}, "notes_on_the_results": {"notes": ["The coupling changes the ground state's gap by at most a third, and on average narrows its direct gaps by under a third of the least one, so the bands are taken not to be inverted by it."]}, "run_times": {"this_property": ["HSE06 single point with band energies (9 atoms, 81 k-points, bands at 5 k-points): 58 s on 16 vCPUs (Intel Xeon).", "HSE06+SOC single point with band energies (9 atoms, 81 k-points, bands at 3 k-points): 3.2 min on 16 vCPUs (AMD EPYC).", "Together these used 66 vCPU-minutes."]}}